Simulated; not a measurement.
{"formula": "K2LiSrCl5", "space_group": "Cmc2_1", "property": "effective masses", "method": {"name": "r²SCAN+rVV10 without spin–orbit coupling or phonons, as the bare bands' conductivity masses, averaged over each edge's carriers at 300 K", "program": "The DFT code and BoltzTraP2 26.3.1", "known_error": "We have no test on bands as narrow as its holes', whose masses depend strongly on the functional, and whose real carriers often hop as small polarons, while in our tests the electrons' masses of 12 semiconductors were 8% off HSE06's."}, "notes": ["A carrier's mass is the harmonic mean over directions.", "The distance to the next band is the least at one k-point, among the states within 0.1 eV of the edge.", "Values are capped at 50 mₑ. A heavier mass is only rough, and the interpolation's noise can make it far too light.", "Coordinates of k are in the reciprocal axes of the conventional cell.", "The remaining notes are on the crystal's structure and ground state.", "The gap of a halide in r²SCAN+rVV10 is typically 25 to 35% too narrow, by our tests."], "caution": "Some of these results are doubtful; see the notes after them.", "structure": {"cell": {"a": 4.251, "b": 17.743, "c": 12.717}, "sites": [["K", "4a", 0, 0.1078, 0], ["K", "4a", 0, 0.1225, 0.3863], ["Li", "4a", 0, 0.4983, 0.2252], ["Sr", "4a", 0, 0.2039, 0.6863], ["Cl", "4a", 0, 0.0428, 0.6596], ["Cl", "4a", 0, 0.2909, 1.0341], ["Cl", "4a", 0, 0.3009, 0.337], ["Cl", "4a", 0, 0.3662, 0.6882], ["Cl", "4a", 0, 0.5003, 0.9072]], "relaxed_in": "r²SCAN+rVV10", "starting_structure": "a calculated one from the Alexandria database"}, "values": {"electron_mass_mₑ": 0.86, "electron_masses_by_direction_mₑ": {"along a": 0.48, "along c": 0.75, "along b": 11}, "electron_density_of_states_mass_mₑ": 1.3, "effective_density_of_conduction_states_at_300_K_per_cm3": 3.8e+19, "conduction_bottom_at": "zone-boundary point k = (0, 1, 0)", "distance_to_the_next_conduction_band_eV": 0.05, "hole_mass_mₑ": 5.6, "hole_masses_by_direction_mₑ": {"along c": 2.7, "along a": 6.0, "along b": "over 50"}, "hole_density_of_states_mass_mₑ": 6.0, "effective_density_of_valence_states_at_300_K_per_cm3": 3.7e+20, "valence_top_at": "Γ", "distance_to_the_next_valence_band_eV": 0.0}, "ground_state": {"method": "r²SCAN+rVV10", "program": "dft", "energy_above_hull_meV_per_atom": 24, "magnetic_order": "none"}, "notes_on_the_results": {"notes": ["The valence band comes within 0.02 eV of its top at the zone-boundary point k = (0, 1, 0) too.", "Holes, whose edge lies at Γ: 2.73 mₑ along c, 5.96 along a and 420 along b, with a harmonic mean of 5.59. Their band comes within 0.02 eV of that edge at the zone-boundary point k = (0, 1, 0), where the gap counts as direct. Their density-of-states mass, with all bands and valleys, is 5.99 mₑ. At the edge's own wavevector, the next band lies 0.13 eV lower. Among the states within 0.1 eV of the edge, that vertical distance falls to zero.", "HSE06 puts the conduction bottom at Γ, so the electrons' masses may differ from these.", "The remaining notes are on the crystal's structure and ground state.", "The crystal's relaxation moved far from the starting structure."]}, "run_times": {"this_property": ["r²SCAN+rVV10 single point with band energies, 6 runs (18 atoms, 24 k-points): from 23 s (bands at 60 k-points) to 76 s (bands at 320 k-points) on 16 vCPUs (Intel Xeon), summing to 4.7 min.", "BoltzTraP2, band interpolation and Boltzmann transport (18 atoms, 9 bands, 411 irreducible k-points): 10 s on 4 vCPUs (AMD EPYC).", "Together these used 76 vCPU-minutes."]}}